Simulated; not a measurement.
{"formula": "HgCd2In2Br6", "space_group": "P2/m", "property": "Bader charges", "method": {"name": "r²SCAN+rVV10, with Bader's analysis of the density", "program": "our DFT code", "known_error": "In our tests on over 100 crystals, our DFT code's and VASP's mean charges of an element differed by 0.01 e in the median, and by about 0.3 e at most, in perchlorates, where our DFT code's match a calculation with all the electrons."}, "notes": ["Sites are numbered by element in the order of the structure's list, and are given only where an element's atoms differ by 0.05 e or more.", "A Bader charge is not an oxidation state: in a salt it's usually smaller, and in an alloy it also counts how the atoms share the space.", "Our own script averages the atoms' charges, and gives any maximum of the density on a bond between two like atoms of a non-metal or metalloid to those atoms.", "Electrons between the atoms, as in an electride, count as an atom's unless the density has a maximum there.", "The values leave out spin–orbit coupling."], "structure": {"cell": {"a": 7.37, "b": 5.699, "c": 8.026, "beta": 108.88}, "sites": [["Hg", "1a", 0, 0, 0], ["Cd", "2n", 0.4957, 0.5, 0.7621], ["In", "2m", 0.0974, 0, 0.3657], ["Br", "2m", 0.4682, 0, 0.7252], ["Br", "2n", 0.2259, 0.5, 0.9251], ["Br", "2n", 0.2341, 0.5, 0.4229]], "relaxed_in": "r²SCAN+rVV10", "starting_structure": "a calculated one from the Alexandria database"}, "values": {"mean_charges_e": {"Hg": -0.01, "Cd": 1.09, "In": 0.7, "Br": -0.59}, "charges_of_unlike_sites_e": {"Br1": -0.64, "Br2": -0.55, "Br3": -0.59}, "mean_basin_volumes_Å3": {"Hg": 32.1, "Cd": 17.2, "In": 26.1, "Br": 33.4}}, "ground_state": {"method": "r²SCAN+rVV10", "program": "our DFT code", "energy_above_hull_meV_per_atom": 51, "magnetic_order": "none"}, "notes_on_the_results": {"notes": ["The remaining notes are on the crystal's structure and ground state.", "The crystal's relaxation began in space group P-1 with 11 atoms in the primitive cell, and ended within 0.03 Å of the higher symmetry of space group P2/m."]}, "run_times": {"this_property": ["Our DFT code, r²SCAN+rVV10 single point with Bader charges (11 atoms, 288 k-points): 42 s on 16 vCPUs (Intel Xeon)."]}}